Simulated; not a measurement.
{"formula": "Si3N4", "crystal": "β-Si3N4", "space_group": "P6_3/m", "property": "how much a point defect lowers the lattice thermal conductivity", "of": {"defect": "Be on Si's site", "site": "6h (0.1754, 0.406, 0.25)", "charge": -2, "unpaired_electrons": 0, "guest's_distance_from_that_site_in_r²SCAN_Å": 0.0, "masses_amu": {"Be": 9.0, "Si": 28.1}, "1e20_per_cm3_as_percent_of_the_atoms": 0.1}, "series": ["Defects on Si's site in β-Si3N4, at a charge of −2, as scatterers of heat", "Be on Si's site in β-Si3N4, at each charge, as a scatterer of heat", "Be on Si's site in different crystals, at a charge of −2, as a scatterer of heat"], "method": {"programs": "VASP 6.6.1 for the forces, phono3py 4.13 for three-phonon scattering and the Boltzmann equation, FourPhonon 1.3 for four-phonon scattering, and our own scripts for the sum over the three lowest branches, isotope scattering (by Tamura's formula), relaxations, force constants and T-matrix", "steps": ["The defect's spin and starting structure were taken from a separate search of ours in VASP, among several structures. By that search's energies in r²SCAN, set against HSE06's band edges, this is its stable charge for Fermi levels from 1.76 to 5.77 eV above the valence-band top, in a gap of 5.77 eV.", "It was relaxed in r²SCAN in supercells of 84 and 210 sites, and from r²SCAN's structure in HSE06 and in PBEsol in 84, each at that method's own lattice constants, in a uniform background charge. Its distances and stretching constants are given for the large supercell in r²SCAN, and for the small one in the other two.", "In each of those, force constants were calculated for the guest and its first neighbours, and for any far-moved or spin-bearing atoms and their neighbours, by moves of ±0.02 Å, with symmetry used for equivalent atoms. In r²SCAN's small supercell that was done for the nearest 17 atoms, out to about the second neighbours, and every method takes the outer ones' part from there. HSE06 and PBEsol take the change from the small supercell to the large one from r²SCAN. Further out, to about 9 Å, the change in the force constants comes from the defect's strain and the pure crystal's third-order constants.", "Each phonon's rate of scattering is the T-matrix's, which holds to all orders for one defect in an endless crystal (after Mingo and others, 2010). It's averaged over the defect's orientations, multiplied by the concentration, and added to the phonon's other rates. A rate that is given for a frequency is a weighted mean over the phonons within about 12% of it, each scaled to it as the fourth power (or within about 20% and as the square, for the pure crystal's). So near a sharp resonance it can be far from the rate at that very frequency. Mass and bonds interfere, so their separate parts don't add up to the whole. A resonance here is a frequency at which one scattering channel's phase shift rises through an odd multiple of π/2, where that channel scatters as strongly as it can. It may be sharp or very broad, and is counted only if the shift goes on by at least 0.1π before it falls back. The shifts are found with the crystal's spectrum smoothed over about 0.2% of its highest frequency, so a resonance that needs a sharper feature of that spectrum, such as a flat band's edge, isn't counted. In 200 tests on coarser grids of frequencies and wavevectors, 96% gave the same result within 3%. In the others the lowest resonance moved by up to 60%, or was found on only one grid.", "The pure crystal was relaxed in each method, at 0 K and with no thermal expansion. HSE06's was relaxed in r²SCAN with the hybrid's change in the forces and stress added, as found in a supercell of 84 atoms.", "Its harmonic force constants come from moving each atom by ±0.02 Å, in r²SCAN in a supercell of 210 atoms. HSE06's and PBEsol's are those, plus the method's own difference from r²SCAN in 84 atoms. Each supercell has one k-point, away from Γ, and a cutoff of 420 eV. The dipoles' long-range part has VASP's Born charges in PBEsol, and the electronic permittivity in r²SCAN from our DFT code. It's multiplied by 1.01 in HSE06 and 0.93 in PBEsol, as fitted to their distant force constants.", "Its third- and fourth-order constants were fitted to the forces in small, randomly shaken supercells, in r²SCAN and in PBEsol. HSE06 has no fit of its own. It takes r²SCAN's, with the third order multiplied by 1.01, the ratio of the two methods' cubic forces in one shaken supercell.", "The conductivity is the lattice's alone, with three-phonon, four-phonon and natural isotope scattering, and is a mean over directions unless one is named. Relaxation times were summed over a mesh of 1,701 wavevectors, except in the three lowest branches, which our own script summed over 6,000 distinct ones that crowd towards Γ. There the three- and four-phonon rates are interpolated, with the three-phonon ones near Γ calculated on meshes two and four times as fine. For longer waves than were calculated, both are taken to fall as the square of the frequency. What the full solution of the Boltzmann equation adds to the relaxation times' result was taken from a mesh of 275 wavevectors, and the tunnelling between branches was added."], "known_error": "This method missed our pass mark against measurements at 300 K. For 11 impurities that give few free carriers, r²SCAN's added thermal resistivity is typically off by a factor of 1.6, either way, where the mark was 1.5. The worst three are off by 2.5 to 3, and the conductivity itself typically by 22%. Of 21 pairs of their samples that differ clearly, 15 are in the right order. A twelfth impurity gave no result. It's much worse for dopants that give free carriers. For five in Si, 3C-SiC and GaN, the measured added resistivity is typically four times r²SCAN's, and can be far more, probably because the carriers' own scattering is left out. So these values aren't those of a crystal with that many free carriers. The change in the force constants is cut off beyond the nearest atoms, in every method alike. Against r²SCAN's own forces for a frozen sound wave, on ten dopants, that put the bonds' part of the scattering off by about 10% in the middle of the acoustic band, and by a typical factor of 1.5 (2.7 at worst) at the lowest frequencies tested, either way. Against published calculations of 12 defects, r²SCAN's added resistivity is within 40% for nine. For three shallow dopants it's about two to four times smaller than theirs, which we haven't explained."}, "results": {"r²SCAN": {"mean_conductivity_at_300_K_without_free_carriers_W_per_m_K": {"pure": 208, "1e17 per cm³": 208, "1e18 per cm³": 207, "1e19 per cm³": 201, "1e20 per cm³": 164, "1e21 per cm³": 88.3}, "defects_per_cm3_that_lower_it_by": {"a tenth": 3.6e+19, "half": 6.1e+20}, "with_1e20_defects_per_cm3": {"fall_at_300_K_percent": 21, "added_thermal_resistivity_at_300_K_m_K_per_kW": 1.3, "conductivity_at_300_K_with_part_of_the_scattering_W_per_m_K": {"the change of mass alone": 182, "the change of the bonds alone": 147}, "other_conductivities_W_per_m_K": {"across c, at 300 K": {"pure": 143, "with_defects": 120}, "along c, at 300 K": {"pure": 337, "with_defects": 253}, "at 200 K": {"pure": 395, "with_defects": 274}, "at 400 K": {"pure": 137, "with_defects": 116}, "at 600 K": {"pure": 80.8, "with_defects": 72.6}, "with boundaries that limit free paths to 20 nm, at 300 K": {"pure": 25.1, "with_defects": 21.9}, "with boundaries that limit free paths to 100 nm, at 300 K": {"pure": 66.8, "with_defects": 52.2}, "with boundaries that limit free paths to 1000 nm, at 300 K": {"pure": 143, "with_defects": 107}}, "below_which_half_of_the_heat_is_carried_by_relaxation_times_at_300_K": {"frequency_THz": {"pure": 5.0}, "free_path_nm": {"pure": 260}}, "mean_scattering_rates_of_phonons_at_300_K_per_ns": {"2 THz": {"by_the_defects": 0.13, "by_their_mass_alone": 0.057, "by_their_bonds_alone": 0.097, "in_the_pure_crystal": 5.8}, "3 THz": {"by_the_defects": 0.99, "by_their_mass_alone": 0.36, "by_their_bonds_alone": 1.2, "in_the_pure_crystal": 13}, "4 THz": {"by_the_defects": 1.6, "by_their_mass_alone": 0.86, "by_their_bonds_alone": 1.9, "in_the_pure_crystal": 17}, "6 THz": {"by_the_defects": 12, "by_their_mass_alone": 4.4, "by_their_bonds_alone": 26, "in_the_pure_crystal": 37}, "8 THz": {"by_the_defects": 40, "by_their_mass_alone": 14, "by_their_bonds_alone": 66, "in_the_pure_crystal": 52}, "12 THz": {"by_the_defects": 65, "by_their_mass_alone": 25, "by_their_bonds_alone": 120, "in_the_pure_crystal": 86}}}, "lowest_resonance": "none up to 14 THz, below which over 90% of the pure crystal's heat is carried", "the_guest's_neighbours": [{"to": "1 N", "distance_Å": 1.73, "stretching_constant_eV_per_Å2": 3.8}, {"to": "1 N", "distance_Å": 1.75, "stretching_constant_eV_per_Å2": 3.4}, {"to": "2 N", "distance_Å": 1.75, "stretching_constant_eV_per_Å2": 3.1}], "Si's_neighbours_in_the_pure_crystal": [{"to": "4 N", "distance_Å": 1.73, "stretching_constant_eV_per_Å2": 15.8}], "principal_stiffnesses_against_moving_that_atom_alone_eV_per_Å2": {"Be": [11.6, 12.8, 13.5], "Si in the pure crystal": [33.6, 36.5, 38.8]}}, "HSE06": {"mean_conductivity_at_300_K_without_free_carriers_W_per_m_K": {"pure": 207, "1e17 per cm³": 207, "1e18 per cm³": 207, "1e19 per cm³": 200, "1e20 per cm³": 163, "1e21 per cm³": 88.0}, "defects_per_cm3_that_lower_it_by": {"a tenth": 3.5e+19, "half": 6.1e+20}, "with_1e20_defects_per_cm3": {"fall_at_300_K_percent": 21, "added_thermal_resistivity_at_300_K_m_K_per_kW": 1.3, "conductivity_at_300_K_with_part_of_the_scattering_W_per_m_K": {"the change of mass alone": 181, "the change of the bonds alone": 148}, "other_conductivities_W_per_m_K": {"across c, at 300 K": {"pure": 143, "with_defects": 119}, "along c, at 300 K": {"pure": 336, "with_defects": 251}, "at 200 K": {"pure": 391, "with_defects": 271}, "at 400 K": {"pure": 137, "with_defects": 115}, "at 600 K": {"pure": 81.0, "with_defects": 72.7}, "with boundaries that limit free paths to 20 nm, at 300 K": {"pure": 25.3, "with_defects": 22.0}, "with boundaries that limit free paths to 100 nm, at 300 K": {"pure": 67.2, "with_defects": 52.5}, "with boundaries that limit free paths to 1000 nm, at 300 K": {"pure": 143, "with_defects": 107}}, "below_which_half_of_the_heat_is_carried_by_relaxation_times_at_300_K": {"frequency_THz": {"pure": 5.0}, "free_path_nm": {"pure": 260}}, "mean_scattering_rates_of_phonons_at_300_K_per_ns": {"2 THz": {"by_the_defects": 0.13, "by_their_mass_alone": 0.056, "by_their_bonds_alone": 0.091, "in_the_pure_crystal": 6.0}, "3 THz": {"by_the_defects": 0.95, "by_their_mass_alone": 0.36, "by_their_bonds_alone": 1.1, "in_the_pure_crystal": 13}, "4 THz": {"by_the_defects": 1.5, "by_their_mass_alone": 0.86, "by_their_bonds_alone": 1.8, "in_the_pure_crystal": 17}, "6 THz": {"by_the_defects": 12, "by_their_mass_alone": 4.5, "by_their_bonds_alone": 25, "in_the_pure_crystal": 37}, "8 THz": {"by_the_defects": 41, "by_their_mass_alone": 14, "by_their_bonds_alone": 61, "in_the_pure_crystal": 53}, "12 THz": {"by_the_defects": 67, "by_their_mass_alone": 25, "by_their_bonds_alone": 110, "in_the_pure_crystal": 86}}}, "lowest_resonance": "none up to 14 THz, below which over 90% of the pure crystal's heat is carried", "the_guest's_neighbours": [{"to": "1 N", "distance_Å": 1.73, "stretching_constant_eV_per_Å2": 4.1}, {"to": "1 N", "distance_Å": 1.74, "stretching_constant_eV_per_Å2": 3.7}, {"to": "2 N", "distance_Å": 1.75, "stretching_constant_eV_per_Å2": 3.4}], "Si's_neighbours_in_the_pure_crystal": [{"to": "4 N", "distance_Å": 1.73, "stretching_constant_eV_per_Å2": 16.1}], "principal_stiffnesses_against_moving_that_atom_alone_eV_per_Å2": {"Be": [12.2, 13.3, 14.1], "Si in the pure crystal": [33.9, 37.0, 39.3]}}, "PBEsol": {"mean_conductivity_at_300_K_without_free_carriers_W_per_m_K": {"pure": 165, "1e17 per cm³": 165, "1e18 per cm³": 164, "1e19 per cm³": 160, "1e20 per cm³": 132, "1e21 per cm³": 72.1}, "defects_per_cm3_that_lower_it_by": {"a tenth": 4e+19, "half": 6.7e+20}, "with_1e20_defects_per_cm3": {"fall_at_300_K_percent": 20, "added_thermal_resistivity_at_300_K_m_K_per_kW": 1.5, "conductivity_at_300_K_with_part_of_the_scattering_W_per_m_K": {"the change of mass alone": 147, "the change of the bonds alone": 122}, "other_conductivities_W_per_m_K": {"across c, at 300 K": {"pure": 113, "with_defects": 95.7}, "along c, at 300 K": {"pure": 267, "with_defects": 205}, "at 200 K": {"pure": 306, "with_defects": 216}, "at 400 K": {"pure": 110, "with_defects": 94.0}, "at 600 K": {"pure": 65.5, "with_defects": 59.4}, "with boundaries that limit free paths to 20 nm, at 300 K": {"pure": 23.3, "with_defects": 20.4}, "with boundaries that limit free paths to 100 nm, at 300 K": {"pure": 59.0, "with_defects": 47.0}, "with boundaries that limit free paths to 1000 nm, at 300 K": {"pure": 118, "with_defects": 91.4}}, "below_which_half_of_the_heat_is_carried_by_relaxation_times_at_300_K": {"frequency_THz": {"pure": 4.9}, "free_path_nm": {"pure": 210}}, "mean_scattering_rates_of_phonons_at_300_K_per_ns": {"2 THz": {"by_the_defects": 0.18, "by_their_mass_alone": 0.068, "by_their_bonds_alone": 0.15, "in_the_pure_crystal": 7.8}, "3 THz": {"by_the_defects": 1.2, "by_their_mass_alone": 0.4, "by_their_bonds_alone": 1.5, "in_the_pure_crystal": 17}, "4 THz": {"by_the_defects": 1.8, "by_their_mass_alone": 0.92, "by_their_bonds_alone": 2.3, "in_the_pure_crystal": 21}, "6 THz": {"by_the_defects": 14, "by_their_mass_alone": 5.4, "by_their_bonds_alone": 26, "in_the_pure_crystal": 45}, "8 THz": {"by_the_defects": 45, "by_their_mass_alone": 18, "by_their_bonds_alone": 58, "in_the_pure_crystal": 66}, "12 THz": {"by_the_defects": 60, "by_their_mass_alone": 29, "by_their_bonds_alone": 96, "in_the_pure_crystal": 110}}}, "lowest_resonance": "none up to 13 THz, below which over 90% of the pure crystal's heat is carried", "the_guest's_neighbours": [{"to": "1 N", "distance_Å": 1.73, "stretching_constant_eV_per_Å2": 4.6}, {"to": "3 N", "distance_Å": 1.75, "stretching_constant_eV_per_Å2": 3.9}], "Si's_neighbours_in_the_pure_crystal": [{"to": "4 N", "distance_Å": 1.74, "stretching_constant_eV_per_Å2": 15.6}], "principal_stiffnesses_against_moving_that_atom_alone_eV_per_Å2": {"Be": [12.0, 13.2, 14.0], "Si in the pure crystal": [31.8, 35.1, 37.2]}}}, "agreement": "At 300 K, 1e20 of these defects per cm³ lower the mean conductivity by 21% in r²SCAN, 21% in HSE06 and 20% in PBEsol. So the methods agree closely on the added resistivity, whose largest value is 1.16 times the smallest. Beside that of the Si that it replaces, the guest's mean stiffness is 65% lower in r²SCAN, 64% lower in HSE06 and 62% lower in PBEsol. In every method the change of the bonds alone scatters more than that of mass. None of them has a resonance in the range that was searched.", "structure": {"host": {"cell_in_Å": {"r²SCAN": {"a": 7.605, "c": 2.906}, "HSE06": {"a": 7.598, "c": 2.902}, "PBEsol": {"a": 7.626, "c": 2.911}}, "sites_in_r²SCAN": [["Si", "6h", 0.1754, 0.406, 0.25], ["N", "2c", 0.3333, 0.6667, 0.25], ["N", "6h", 0.3303, 0.299, 0.25]], "starting_structure": "a measured one from the Crystallography Open Database"}, "the_guest's_place_in_r²SCAN_as_fractions_of_the_cell": [0.176, 0.407, 0.25], "nearby_atoms_in_r²SCAN_in_Å_from_the_guest_with_x_along_a_and_y_in_the_plane_of_a_and_b": [["Be", 0.0, 0.0, 0.0], ["N", 0.21, 1.72, 0.0], ["N", 1.6, -0.7, 0.0], ["N", -0.82, -0.49, 1.47], ["N", -0.82, -0.49, -1.47], ["Si", -0.01, -0.01, -2.85], ["Si", -0.01, -0.01, 2.85], ["Si", 1.75, 2.35, 0.0], ["Si", -1.13, 2.71, 0.0], ["Si", 2.39, -1.14, 1.41], ["Si", -2.16, -1.49, 1.45], ["Si", 2.39, -1.14, -1.41], ["Si", -2.16, -1.49, -1.45], ["N", -2.6, 1.77, 0.0], ["N", -2.2, -2.47, 0.0]]}, "notes": {"on all the methods": ["These values are for this defect alone, spread at random, with no clusters or precipitates. The higher concentrations may be far more than the crystal can dissolve.", "A charged defect comes with free carriers or with other defects that balance its charge, and their own scattering is left out, as is any heat that carriers conduct. For a shallow dopant, the free carriers can scatter more than the dopant does.", "The charge's pull on the ions is included only within the supercell. In 16 tests in r²SCAN, carrying it on to 11 Å by Coulomb's law typically raised the added resistivity by about 10% (from −4 to +21%), so it's probably a little low here, unless other charges screen that pull. The rates at the lowest frequencies typically rose by half, and at most nearly threefold, while some others fell. In 56 more tests it moved the lowest resonance by over 10% in about a tenth, and at most by a factor of two.", "Spin–orbit coupling is left out.", "In r²SCAN, the added resistivity at 1e20 per cm³ changes by 0.78% without the finest mesh of wavevectors, by relaxation times, and by 21% if the second neighbours' own force constants come from the strain alone. So the change in the bonds reaches far, and some of it probably lies beyond the atoms that were moved.", "Our conductivity of pure β-Si3N4 is about twice the measured one in r²SCAN and HSE06, and 1.5 times in PBEsol. Li and others (1999) found 69 W/(m K) across c and 180 along it, in single grains of a ceramic, and Tatsumi, Togo and Tanaka (arXiv:1612.08480), who quote that, calculated nearly the same. We haven't explained the gap, though fresh force constants in PBEsol gave our own value again within 5%. So our conductivities, and the shares by which defects lower them, may be much too high.", "The pure crystal's own force constants and scattering rates were calculated once beforehand, in 600 core-hours, which the runs below leave out.", "VASP prints its BRMIX warning once in a charged cell's first, rough run, since that starts from neutral atoms' density. That one is harmless."]}, "run_times": ["r²SCAN relaxation in VASP (84 atoms): 263 s on 16 vCPUs (AMD EPYC).", "r²SCAN force constants in VASP, 2 runs (84 atoms): 1,252 to 1,356 s each on 16 vCPUs (AMD EPYC).", "the change in the force constants, and the supercell's stability, 4 runs: 2 s each on 4 vCPUs (AMD EPYC, Intel Xeon).", "r²SCAN relaxation in VASP (210 atoms): 766 s on 32 vCPUs (AMD EPYC).", "r²SCAN force constants in VASP, 4 runs (210 atoms): 1,021 to 1,768 s each on 32 vCPUs (AMD EPYC, Intel Xeon).", "the T-matrix, and the Boltzmann equation in phono3py, 3 runs: 154 to 198 s each on 16 vCPUs (AMD EPYC, Intel Xeon).", "the scattering's phase shifts, for any resonances, 3 runs: 57 to 72 s each on 16 vCPUs (AMD EPYC, Intel Xeon).", "HSE06 relaxation in VASP (84 atoms): 326 s on 16 vCPUs (AMD EPYC).", "HSE06 force constants in VASP, 2 runs (84 atoms): 1,457 to 1,639 s each on 16 vCPUs (AMD EPYC).", "PBEsol relaxation in VASP (84 atoms): 99 s on 16 vCPUs (Intel Xeon).", "PBEsol force constants in VASP (84 atoms): 577 s on 16 vCPUs (AMD EPYC)."]}